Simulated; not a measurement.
{"formula": "CaIrO3", "space_group": "Pnma", "property": "phonon-limited electrical resistivity", "method": {"name": "An attempt at harmonic phonons and their coupling to each spin's electrons by linear response in PBEsol, without spin–orbit coupling", "program": "dft", "known_error": "It leaves out magnons and disorder of the spins, and in our tests it gave 0.24 to 0.79 times the measured resistivities of seven magnets that are ordered at 300 K, and Fe's current a polarisation of 21%, against 77% measured in a film (arXiv:2412.20531)."}, "notes": ["It's in PBEsol since we don't run r²SCAN's linear response on magnets.", "The remaining notes are on the crystal's structure and ground state.", "A real form can lie above another if it is made at high pressure or temperature. DFT can also misrank two forms, as r²SCAN puts rutile above anatase, and hcp Co above bcc.", "Without a U, r²SCAN can turn an insulating oxide or halide with moments into a metal.", "r²SCAN can give a metal moments that are too large, or that the real one lacks, and can choose the wrong order."], "caution": "The crystal's structure or ground state is in some doubt; see the notes after the results.", "structure": {"cell": {"a": 5.632, "b": 7.657, "c": 5.296}, "sites": [["Ca", "4c", 0.0653, 0.25, 0.4798], ["Ir", "4a", 0, 0, 0], ["O", "4c", 0.4593, 0.25, 0.6082], ["O", "8d", 0.1965, 0.5532, 0.69]], "relaxed_in": "r²SCAN", "starting_structure": "a calculated one from the Materials Project"}, "values": {"resistivity_300K_microohm_cm": null}, "ground_state": {"method": "r²SCAN", "program": "dft", "energy_above_hull_meV_per_atom": 39, "magnetic_order": "ferromagnetic"}, "notes_on_the_results": {"notes": ["No value is given. PBEsol loses its moments, so the response would be of another state than the ground state's. Either state may be the real one.", "The remaining notes are on the crystal's structure and ground state.", "The crystal lies 39 meV per atom above another structure of this formula, a measured one (COD 9010357) in space group Cmcm.", "The moments vanish in a run with spin–orbit coupling, so the magnetic order that is given may exist only without it."]}, "run_times": {"this_property": ["PBEsol single point (20 atoms, 36 k-points, spin-polarised): 19 s on 4 vCPUs (Intel Xeon).", "PBEsol single point, 2 runs (20 atoms, 420 k-points): 14 s and 28 s (spin-polarised) on 16 vCPUs (Intel Xeon).", "PBEsol relaxation (20 atoms, 180 k-points, spin-polarised, 6 steps): 64 s on 16 vCPUs (Intel Xeon).", "Together these used 30 vCPU-minutes."]}}